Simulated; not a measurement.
{"formula": "Mg15Fe", "space_group": "P-6m2", "property": "magnetic ground state among collinear orders", "method": {"name": "r²SCAN", "program": "dft", "known_error": "On metals of V to Ni other than oxides and halides in our tests, it told rightly whether a magnet has a net moment or is an antiferromagnet in 82 of 96, made strong magnets' net moments 14% too large on average, and gave moments to 13 of 22 that have no magnetic order. Its competing phases and elements may have used any of our builds. Put on one zero, their energies agreed within 0.13 meV per atom in nine of ten, but about one magnetic run in fifty ended in another state."}, "notes": ["The moments are spins alone, and a site's is that within a sphere whose radius is about 0.4 of its atom's shortest bond.", "A label such as Mg4 counts that element's sites, in the structure's order.", "r²SCAN puts the magnetic metals Cr, Fe and Co too low in energy beside many of their compounds, so one that has been made can seem unstable, most of all where that element is among its competing phases.", "Plain r²SCAN's moments in the antiferromagnetic metals that we tested were about right where the measured ones are large, but 1 to 2 μB too high where those are about 2 μB or less. Plain r²SCAN also gives moments, small or large, to many metals that have no magnetic order."], "caution": "Some of these results are doubtful; see the notes after them.", "values": {"magnetic_order": "antiferromagnetic", "kind_of_order_is_decided_in_this_method": true, "net_moment_μB_per_formula_unit": 0.0, "site_moments_μB": {"Mg4": [0.03, -0.03], "Fe": [3.2, -3.2]}, "list_of_orders": [{"order": "the ground state's order (spins opposed in none of the Fe–Fe pairs at 6.28 Å and all at 10.11 Å)", "energy_meV_per_magnetic_atom": -11.8}, {"order": "parallel spins", "energy_meV_per_magnetic_atom": 0}, {"order": "spins opposed in 2/3 of the Fe–Fe pairs at 6.28 Å and none at 10.11 Å", "energy_meV_per_magnetic_atom": 3.8}, {"order": "spins opposed in 2/3 of the Fe–Fe pairs at 6.28 Å and all at 10.11 Å", "energy_meV_per_magnetic_atom": 6.6}]}, "structure": {"cell": {"a": 6.284, "c": 10.111}, "sites": [["Mg", "1a", 0, 0, 0], ["Mg", "2h", "1/3", "2/3", 0.2472], ["Mg", "3j", 0.5012, 0.4988, 0], ["Mg", "3k", 0.4987, 0.5013, 0.5], ["Mg", "6n", 0.8371, 0.1629, 0.2577], ["Fe", "1b", 0, 0, 0.5]], "relaxed_in": "r²SCAN", "starting_structure": "a calculated one from the Alexandria database"}, "ground_state": {"method": "r²SCAN", "program": "dft", "energy_above_hull_meV_per_atom": 75}, "notes_on_the_results": {"notes": ["By their coarse meshes of k-points, the list's energies can be several meV off.", "Spins are parallel out to 6.28 Å, and opposed in all of the Fe–Fe pairs at 10.11 Å and in none at 10.88 Å. The spins form alternating (001) layers, 10.1 Å apart. With its spins parallel, the net moment is 2.90 μB per formula unit, which counts the spin outside the spheres too.", "This is the lowest state found from five collinear starts. The list's distances and energies, per Fe, are from rougher runs with fewer k-points, on the structure relaxed from parallel spins. With the full k-points, and relaxed only where that promised a gain, this state lies 4.9 meV per Fe below parallel spins. Relaxing this order promised next to no gain, so its structure is the one to which the parallel start relaxed. The list leaves out the state without moments, which lies at +1452."]}}